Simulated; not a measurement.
{"formula": "SrNi2P2", "space_group": "I4/mmm", "property": "electric field gradients and quadrupole couplings", "method": {"name": "r²SCAN", "program": "our DFT code", "known_error": "In our tests on 74 crystals, 83 quadrupole couplings of various elements lay typically 10% from the measured ones, and within 25% four times in five, though small ones can be far off."}, "notes": ["The gradients are for atoms at rest. Vzz is the tensor's principal value of largest size. A coupling is the size of eQVzz/h, for the isotope's tabulated quadrupole moment Q (Stone, IAEA, INDC(NDS)-0833, 2021).", "The gradient at Ni is less sure than the known error says. In our repeats of gradients over 0.3 × 10²¹ V/m² that passed our other checks, our DFT code's and VASP's sizes differed by over a quarter at 17 of 48 sites of Ni and 12 of 44 of Ir, against 4% of all others."], "caution": "Some of these results are doubtful; see the notes after them.", "values": {"sites": {"Sr": {"Vzz_1e21_V_per_m2": -1.11, "asymmetry": 0.0, "isotope": "87Sr", "quadrupole_coupling_size_MHz": 8.21, "highest_NQR_line_MHz": 1.37}, "Ni": {"Vzz_1e21_V_per_m2": 1.46, "asymmetry": 0.0, "Vzz_axis": "along c", "isotope": "61Ni", "quadrupole_coupling_size_MHz": 5.73, "highest_NQR_line_MHz": 2.87}, "P": {"Vzz_1e21_V_per_m2": 1.82, "asymmetry": 0.0}}}, "structure": {"cell": {"a": 3.888, "c": 11.101}, "sites": [["Sr", "2a", 0, 0, 0], ["Ni", "4d", 0, 0.5, 0.25], ["P", "4e", 0, 0, 0.3485]], "relaxed_in": "r²SCAN", "starting_structure": "a calculated one from the Materials Cloud three-dimensional crystals database, as copied in the data set Massive Atomic Diversity"}, "ground_state": {"method": "r²SCAN", "program": "our DFT code", "energy_above_hull_meV_per_atom": 0, "magnetic_order": "none"}, "notes_on_the_results": {"notes": ["By Löwdin's projections, Ni's d orbitals hold 8.85 electrons, and dxy + dx²−y² − (dxz + dyz)/2 − dz² is −0.05, with z along the axis of Vzz. These counts move charge from anions to cations, so they compare only between sites with like neighbours, and to about 0.03 electron. A positive imbalance makes Vzz more positive, but uneven p orbitals, which aren't counted, often outweigh it.", "At Sr and P, a coarser mesh of k-points may change the gradient by up to a quarter, or by 0.04 × 10²¹ V/m² where it is small."]}, "run_times": {"this_property": ["Our DFT code, r²SCAN single point with electric field gradients, 2 runs (5 atoms): 15 s (4,500 k-points) and 17 s (2,048 k-points) on 4 vCPUs (AMD EPYC).", "Our DFT code, r²SCAN single point (5 atoms, 972 k-points): 12 s on 4 vCPUs (AMD EPYC).", "Together these used 2.9 vCPU-minutes."]}}